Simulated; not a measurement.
{"formula": "SrCo2Si2", "space_group": "Cmcm", "property": "magnetic ground state among collinear orders", "method": {"name": "r²SCAN", "program": "dft", "known_error": "On metals of V to Ni other than oxides and halides in our tests, it told rightly whether a magnet has a net moment or is an antiferromagnet in 82 of 96, made strong magnets' net moments 14% too large on average, and gave moments to 13 of 22 that have no magnetic order. Its competing phases and elements may have used any of our builds. Put on one zero, their energies agreed within 0.13 meV per atom in nine of ten, but about one magnetic run in fifty ended in another state."}, "notes": ["The moments are spins alone, and a site's is that within a sphere whose radius is about 0.4 of its atom's shortest bond.", "r²SCAN puts the magnetic metals Cr, Fe and Co too low in energy beside many of their compounds, so one that has been made can seem unstable, most of all where that element is among its competing phases.", "Plain r²SCAN's moments in the antiferromagnetic metals that we tested were about right where the measured ones are large, but 1 to 2 μB too high where those are about 2 μB or less. Plain r²SCAN also gives moments, small or large, to many metals that have no magnetic order."], "caution": "Some of these results are doubtful; see the notes after them.", "values": {"magnetic_order": "antiferromagnetic", "kind_of_order_is_decided_in_this_method": true, "net_moment_μB_per_formula_unit": 0.0, "site_moments_μB": {"Co": [0.54, -0.54]}, "list_of_orders": [{"order": "the ground state's order (spins opposed in all of the Co–Co pairs at 2.71 Å)", "energy_meV_per_magnetic_atom": -5.2}, {"order": "no moments", "energy_meV_per_magnetic_atom": 0}]}, "structure": {"cell": {"a": 6.564, "b": 5.33, "c": 10.484}, "sites": [["Sr", "4c", 0, 0.2086, 0.25], ["Co", "8e", 0.2124, 0, 0], ["Si", "8f", 0, 0.3033, 0.5578]], "relaxed_in": "r²SCAN", "starting_structure": "a calculated one from the Alexandria database"}, "ground_state": {"method": "r²SCAN", "program": "dft", "energy_above_hull_meV_per_atom": 75}, "notes_on_the_results": {"notes": ["By their coarse meshes of k-points, the list's energies can be several meV off.", "The crystal lies 75 meV per atom above another structure of this formula, one from the Materials Project in space group I4/mmm.", "Spins are opposed in all of the Co–Co pairs at 2.71 Å and in all at 2.79 Å. The spins form alternating (111) layers, 1.9 Å apart. DFT often gives a metal weak moments that the real one lacks, so this one's may not be real.", "This is the lowest state found from 19 collinear starts. The list's distances and energies, per Co, are from rougher runs with fewer k-points, on the structure relaxed from parallel spins. With the two compared states relaxed and with the full k-points, this state lies 6.7 meV per Co below the state without moments."]}}